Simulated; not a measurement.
{"property": "adsorption energy", "adsorbate": "TaCl5", "adsorbate_name": "tantalum pentachloride", "adsorbate_formula": "Cl5Ta", "surface": "bare amorphous InGaZnO₄", "definition": "The energy of the slab with one adsorbate, less those of the relaxed clean slab and the free adsorbate, so that a negative one means binding. It has no zero-point, thermal or spin–orbit term.", "method": "Plane-wave PAW DFT, with a dipole correction and Gaussian smearing of 0.01 eV, extrapolated to none. r²SCAN+rVV10 relaxed the slabs at a cutoff of 570 eV with the Γ point. rev-vdW-DF2, RPBE-D3, HSE06-D3 and ωB97M-V are self-consistent single points on those structures, at 510 eV (570 for ωB97M-V). D3 is the dftd3 library's, with zero damping for RPBE and Becke–Johnson damping for HSE06. The free adsorbate is in a box, at Γ. The DFT code's cutoffs are the middle of a smooth edge, and its single points have its search for lower electronic states. The slab's runs have no spin, and that with the adsorbate was tested for a magnetic state.", "slab": "The slab was cut from a glass that the learned potential PET-MAD-S 1.6 quenched from the melt, and that r²SCAN+rVV10 relaxed to zero stress. Its lower part is held, and carries three split water molecules. That potential placed the water, and annealed the slab, and r²SCAN+rVV10 then chose among several forms. Its cell has 51 O, 12 Zn, 12 In, 12 Ga and 6 H, and one adsorbate on one side, which is 0.86 per nm².", "search": "The learned potential PET-MAD with D3 and another learned potential proposed poses from 208 starts and 48 further moves. DFT took a few steps in 10 trials, and went on to relax 3. The search was for the whole molecule, and didn't look for its reactions, whose products may lie much lower. Starts were put in contact, so a barrier may lie between the gas and a structure here.", "known_errors": "Against 25 measured energies of small molecules on bare MgO, TiO₂ and ZnO, r²SCAN+rVV10 passed our check. It missed them by 0.12 eV on average (20% of their mean), always binding too strongly, and changes between like cases by 0.08 eV (23%). The other methods' errors in the energies were 9% in rev-vdW-DF2, 17% in RPBE-D3, 24% in HSE06-D3 and 19% in ωB97M-V. None of those adsorbates had Cl or Ta, so this case counts as unchecked. In 76 adsorptions of molecules on silicon and, less often, its oxide and nitride, mostly weak ones, the mean differences from our values corrected to CCSD(T) were 8% (0.05 eV) for r²SCAN+rVV10, 10% for rev-vdW-DF2, 12% for ωB97M-V, 15% for RPBE-D3 and 17% for HSE06-D3. In 70 random cases, two searches that were at least as thorough as this one differed by over 0.05 eV in five (by up to 1.2 eV, or about 50%), and in a sixth only one of them found a minimum with the molecule whole. So a lower structure is missed in a few per cent or more. In 25 cases, 1.3 to 2 times the area moved the energy by 0.02 eV on average (1%), and 0.19 at most. In 27 cases on nine crystalline faces, a slab half as thick again moved it by 0.01 eV on average (1%) and 0.08 at most, but on rutile TiO₂(110) the thickness moved it by up to 0.3 eV (12%). ", "notes": ["This is one patch of 1.2 nm² of one glass, whose sites differ from each other and from other patches'."], "doubts": ["Some of these results are doubtful; see the notes after them."], "adsorption_energy_eV": {"r²SCAN+rVV10": -3.64, "rev-vdW-DF2": -3.12, "RPBE-D3": -3.06, "HSE06-D3": -3.83, "ωB97M-V": -3.78}, "agreement": "The 5 functionals agree on the sign. They span 0.77 eV, or 21% of r²SCAN+rVV10's value.", "in_r²SCAN+rVV10": {"geometry": {"about": "A bond here is a distance within 0.4 Å of the sum of two covalent radii, or 0.3 Å with H.", "binding": "Its Ta is bonded to 1 O of the surface; 1 of its Cl is bonded to 1 Ga of the surface; 1 of its Cl is bonded to 1 Zn of the surface. Within the slab 1 Ga–O bond opened.", "bonds_to_the_surface": {"adsorbate Ta (which had bonds to 5 Cl) to surface O (which had bonds to 2 Ga)": {"ang": [1.83], "bond_index_ICOBI": [1.24]}, "adsorbate Cl (which had bonds to 1 Ta) to surface Ga (which had bonds to 4 O)": {"ang": [2.21], "bond_index_ICOBI": [0.75]}, "adsorbate Cl (which had bonds to 1 Ta) to surface Zn (which had bonds to 3 O)": {"ang": [2.31], "bond_index_ICOBI": [0.24]}}, "height_of_its_lowest_Cl_over_the_outermost_O_ang": 0.37, "its_most_changed_bonds_free_and_adsorbed_ang": {"Ta–Cl": [[2.319, 2.762], [2.267, 2.648], [2.319, 2.255], [2.267, 2.325]]}, "largest_move_in_the_slab_but_for_H_ang": {"O": 1.74}, "shortest_distance_to_its_periodic_images_ang": 6.26}, "parts_of_the_energy_eV": {"straining_the_slab": 3.73, "straining_the_adsorbate": 2.76, "between_its_periodic_images_without_the_slab": -0.02, "joining_the_two_in_those_shapes": -10.11}, "rVV10's_term_within_the_whole_eV": -0.4, "bader_charges_e": {"net_on_the_adsorbate's_atoms": -0.11, "at_its_closest_bonds_before_and_after": {"adsorbate Ta (which had bonds to 5 Cl)": [2.56, 2.68], "surface O (which had bonds to 2 Ga)": [-1.22, -1.16], "surface Ga (which had bonds to 4 O)": [1.92, 1.9], "adsorbate Cl (which had bonds to 1 Ta)": [-0.54, -0.59]}}, "dipole_of_the_free_adsorbate_debye": 0.01, "shift_of_the_vacuum_level_on_adsorption_eV": 0.19, "vibrations": {"about": "Harmonic and unscaled. The slab is fixed but for atoms bonded to the adsorbate (unless 6.5 or more times as heavy as their partner), so some modes are partly the slab's. The zero-point change is with all of it fixed. The adsorbed list has only modes with over 12% of their kinetic energy on the adsorbate, so it may lack the Ta–O stretching against the surface, in which mostly the slab's lighter atom moves. Modes against the surface are rough, and those under 100 cm⁻¹ aren't listed.", "free_per_cm": [406, 405, 405, 365, 332, 188, 187, 167, 141, 141], "adsorbed_per_cm": [409, 397, 395, 362, 358, 352, 291, 282, 224, 216, 193, 190, 169, 152, 145, 135, 135, 118, 103], "change_of_zero_point_energy_on_adsorption_eV": 0.03}, "other_relaxed_structures": [{"binding": "Its Ta is bonded to 1 O of the surface; 1 of its Cl is bonded to 1 Ga of the surface; 1 of its Cl is bonded to 1 Zn of the surface. Within the slab 1 Ga–O bond opened.", "closest_bonds": ["adsorbate Ta (which had bonds to 5 Cl) to surface O (which had bonds to 2 Ga), 1.82 Å", "adsorbate Cl (which had bonds to 1 Ta) to surface Ga (which had bonds to 4 O), 2.20 Å"], "energy_from_the_same_zero_eV": -3.6}, {"binding": "Its Ta is bonded to 1 O of the surface; 1 of its Cl is bonded to 1 Zn of the surface; 1 of its Cl is bonded to 1 In of the surface.", "closest_bonds": ["adsorbate Ta (which had bonds to 5 Cl) to surface O (which had bonds to 1 Ga and 1 In), 1.94 Å", "adsorbate Cl (which had bonds to 1 Ta) to surface Zn (which had bonds to 3 O), 2.30 Å"], "energy_from_the_same_zero_eV": -3.07}], "structure": {"about": "In Å, from the slab's nearest atom, with z along the outward normal.", "cell_ang": [[10.829, 0.0, 0.0], [0.318, 10.751, 0.0], [0.0, 0.0, 32.0]], "adsorbate": ["Ta 0.60 -0.02 1.73", "Cl -1.26 -0.90 2.68", "Cl 2.94 0.50 0.61", "Cl 2.04 -0.64 3.44", "Cl 1.19 -2.61 0.95", "Cl 0.30 2.15 2.26"], "nearest_atoms_of_the_slab": ["O 0.00 0.00 0.00", "Ga 2.31 -2.58 -0.95", "Zn 3.06 1.62 -1.40", "O 4.37 0.34 -2.30", "O 2.63 -4.36 -1.39", "O 1.67 -1.44 -2.17", "O 4.16 -2.44 -0.70", "O 1.31 1.48 -2.22", "Ga 0.50 -0.06 -1.74", "Zn 5.30 -1.14 -1.29", "O 3.45 3.45 -1.75"]}}, "orbital_levels_from_the_vacuum_eV": {"about": "A thin slab's edges differ from a thick crystal's, and may be those of either face. An empty level within 1.2 eV of the vacuum is left out.", "r²SCAN+rVV10": {"clean_slab_over_the_whole_zone": {"highest_filled": -7.22, "lowest_empty": -5.28}, "free_adsorbate": {"highest_filled": -8.12, "lowest_empty": -4.33}, "with_the_adsorbate_on_the_mesh": {"highest_filled": -7.36, "lowest_empty": -5.41, "shares_of_those_on_the_adsorbate": [0.0, 0.01]}}, "HSE06": {"clean_slab_over_the_whole_zone": {"highest_filled": -8.01, "lowest_empty": -4.99}, "free_adsorbate": {"highest_filled": -8.75, "lowest_empty": -4.07}, "with_the_adsorbate_on_the_mesh": {"highest_filled": -8.16, "lowest_empty": -5.13, "shares_of_those_on_the_adsorbate": [0.0, 0.01]}}}, "notes_on_the_results": {"doubts": ["It counts as whole, but has 1 Ta–Cl bond stretched by over 18%, and so has gone part of the way to a reaction."]}, "runs_below": "They are those on the slab with its adsorbate, and any that ran out of memory. The references' had like inputs, and are left out with their warnings. The first steps were stopped after six on purpose, which the DFT code can call a failure.", "run_times": ["relaxations with a learned potential, and not DFT (99 atoms): 32 s on one shared H100.", "search for poses with the learned potential PET-MAD-S 1.6.0 and D3 (99 atoms): 617 s on 16 vCPUs (Intel Xeon).", "r²SCAN+rVV10 first steps from several poses in the DFT code, 3 runs (99 atoms): 131 to 460 s each on 8 vCPUs (AMD EPYC).", "r²SCAN+rVV10 relaxation, 3 runs (99 atoms): 81 to 174 s each on 8 vCPUs (AMD EPYC).", "r²SCAN+rVV10 forces at displaced structures, for vibrations, in the DFT code (99 atoms): 4,488 s on 8 vCPUs (Intel Xeon).", "r²SCAN+rVV10 single point, 3 runs (99 atoms): 130 to 588 s each on 8 vCPUs (AMD EPYC, Intel Xeon).", "rev-vdW-DF2 and RPBE single points (99 atoms): 43 s on 8 vCPUs (AMD EPYC).", "HSE06 single point (99 atoms): 298 s on 8 vCPUs (AMD EPYC).", "run in the DFT code that needed more memory: 608 s on 8 vCPUs (Intel Xeon).", "ωB97M-V single point (99 atoms): 487 s on 16 vCPUs (AMD EPYC)."]}